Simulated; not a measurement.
{"formula": "YSnF7", "space_group": "P2_1/c", "property": "point defect", "of": {"defect": "Co on Sn's site"}, "method": {"name": "r²SCAN supercell at one k-point, searched from several starting structures in PBEsol, corrected for its size, and set against HSE06's band edges", "program": "VASP 6.6.1, with our DFT code for the band edges and the permittivity, and pydefect 0.10.1 for the correction", "known_error": "Twenty-nine levels of Ti to Cu, nearly all in tetrahedral semiconductors, were 0.2 eV from measured ones on average, but both in gaps of over 3.5 eV were 0.8 too high; formation energies were 0.5 eV off for Schottky and Frenkel pairs, nearly all in halides, and a like calculation of neutral oxygen vacancies was 0.8 eV off."}, "notes": ["Charges from +3 to −3 were calculated, in a supercell of 72 atoms whose images lie 10.5 Å apart. There, at one mean-value k-point, away from Γ, VASP relaxed 33 defect structures with PBEsol, and then, with r²SCAN, the best at each charge that the defect held. A relaxation stops, often at its first step in the second functional, once it is predicted to gain under 4 meV more in the first or 8 meV in the second, and that gain is counted. One that runs out of steps may have up to 50 meV left. The size correction (after Kumagai and Oba) uses a static permittivity of 5.8 to 6.6 by axis.", "Only the nearest neighbours are listed, so longer bonds may be left out.", "The remaining notes are on the crystal's structure and ground state.", "The gap of a halide in r²SCAN is typically 25 to 35% too narrow, by our tests."], "caution": "Some of these results are doubtful; see the notes after them.", "values": {"stable_charges": null, "transition_levels": null, "formation_energy_with_fermi_level_at_valence_band_top_eV": null, "formation_energy_with_fermi_level_in_mid_gap_eV": null}, "structure": {"cell": {"a": 8.868, "b": 5.563, "c": 11.966, "beta": 117.62}, "sites": [["Y", "4e", 0.1866, 0.2416, 0.2654], ["Sn", "4e", 0.2719, 0.7433, 0.0431], ["F", "4e", 0.0226, 0.7415, 0.9462], ["F", "4e", 0.0327, 0.5864, 0.7332], ["F", "4e", 0.2558, 0.5448, 0.1741], ["F", "4e", 0.2723, 0.0252, 0.1426], ["F", "4e", 0.2782, 0.055, 0.4553], ["F", "4e", 0.2908, 0.5492, 0.4171], ["F", "4e", 0.479, 0.2268, 0.3605]], "relaxed_in": "r²SCAN", "starting_structure": "a calculated one from the Materials Project"}, "ground_state": {"method": "r²SCAN", "program": "our DFT code", "energy_above_hull_meV_per_atom": 0, "magnetic_order": "none"}, "notes_on_the_results": {"notes": ["The band edges are HSE06's, by our DFT code, 7.7 eV apart. Aligned by the mean electrostatic potential, HSE06's valence-band top lies 1.08 eV below r²SCAN's, and its conduction-band bottom 0.35 eV above r²SCAN's, whose gap is 6.24 eV with the supercell's settings. These values leave out spin–orbit coupling, which hardly changes the ground state's gap. Unless it is said below, a deep level stays put while those edges move, so its depth changes by that edge's shift.", "The defect's levels aren't settled, since at a charge of +3, +2, +1 and −3 a run didn't finish or didn't settle.", "The study goes on without counting those runs of the defect, so none of the numbers below is settled. That leaves no calculated state at a charge of +3 and +2, though one there may be stable. It may lie far lower, so any formation energy below may be far too high, and any charge beyond those that were calculated is a guess. As the Fermi level rises through the gap, the defect's charge goes from +1 to 0, then −1, then −2. (+1/0) lies 1.60 eV above the valence-band top and 6.06 eV below the conduction-band bottom. (0/−1) lies 3.15 eV above the valence-band top and 4.51 eV below the conduction-band bottom. (−1/−2) lies 5.81 eV above the valence-band top and 1.86 eV below the conduction-band bottom.", "At a charge of −1, with four unpaired electrons and 82% of the atoms' spin on one Co, it has 6 F at 1.87 to 1.96 Å, where Sn had 6 F at 1.97 Å. At a charge of −2, with three unpaired electrons and 93% of the atoms' spin on one Co, it has 6 F at 2.02 to 2.05 Å, where Sn had 6 F at 1.97 Å. At a charge of 0, with one unpaired electron and 88% of the atoms' spin on one Co, it has 6 F at 1.78 to 1.82 Å, where Sn had 6 F at 1.97 Å. At a charge of +1, with two unpaired electrons and 69% of the atoms' spin on one Co, it has 6 F at 1.74 to 1.78 Å, where Sn had 6 F at 1.97 Å.", "Formation energy, not settled: 0.16 eV with the Fermi level in mid-gap (−0.77 eV at the valence-band top and −5.53 eV at the conduction-band bottom), under the conditions of growth that favour the defect most, with chemical potentials, counted from the elements at 0 K, of −5.33 eV for Co and −9.35 eV for Sn, in equilibrium with F₂ gas at 1000 K and 1 bar, solid YF₃ from the Materials Project and solid CoF₃. Where the energy is below zero, the defect would form until it had moved the Fermi level.", "At a charge of −2 the defect can capture a hole from the valence-band top, which frees 5.81 eV. Its luminescence isn't settled, since its levels aren't, so these numbers are only for information. The atoms then move, by 2.0 amu^½ Å in mass-weighted distance, and give 1.52 eV to phonons, so the emission peaks at 4.29 eV. Of that relaxation, 0.55 eV is the correction for the cell's size, mostly for the ions' polarisation beyond it. The motion and its forces are only those within the cell. By the forces that set off that motion, the phonons' mean energy is 64 meV, and so the Huang–Rhys factor is 24. That makes the band 0.73 eV wide at half its height in the cold, and 0.80 eV at 300 K. The two states' parabolas cross 3.0 eV up, which is the classical barrier to capture without light. Any error in HSE06's gap passes into these energies.", "At a charge of +3, +2, +1 and −3 at least one starting structure didn't settle, or rearranged the whole cell, and is left out. Where Co has a partly filled d or f shell, its levels are less sure, since r²SCAN misplaces such a shell. The spin isn't settled, since with five unpaired electrons the charge of 0 lies only about 0.04 eV higher than with one."]}, "run_times": {"this_property": ["Our DFT code, r²SCAN single point (36 atoms, 24 k-points): 19 s on 4 vCPUs (Intel Xeon).", "Our DFT code, HSE06 single point (36 atoms, 12 k-points): 1.7 min on 16 vCPUs (Intel Xeon).", "Our DFT code, r²SCAN single point with band energies (36 atoms, 48 k-points, bands at 4 k-points): 18 s on 16 vCPUs (Intel Xeon).", "Our DFT code, r²SCAN DFPT Γ-point phonons, permittivity and Born charges with their ground state (36 atoms, 24 k-points, further k-points of its own for the field's response): 2.0 min on 16 vCPUs (AMD EPYC).", "pydefect, finite-size charge corrections, 25 runs: 2 to 3 s each on 4 vCPUs, summing to 59 s.", "Its runs, timed or not, include those on the perfect crystal, and any on an element, but not those behind its hull of competing phases."]}}